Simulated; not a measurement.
{"formula": "KFe(CO)3(CN)3", "space_group": "R-3", "property": "relaxed structure and formation energy", "method": {"name": "r²SCAN+rVV10", "program": "dft", "known_error": "On layered crystals in our tests, it missed measured formation enthalpies by 0.08 eV per atom and volumes by 1.9% on average. Its competing phases and elements may have used any of our builds. Put on one zero, their energies agreed within 0.13 meV per atom in nine of ten, but about one magnetic run in fifty ended in another state."}, "notes": ["The hull is built from a list of measured and predicted phases of these elements, in the same method. Most of those were relaxed by a learned potential and then loosely by DFT, which in a few left the potential's cell as it was.", "In our tests the cohesive energies of 22 transition metals missed by 0.4 eV per atom on average, and a compound carries its elements' errors in proportion.", "A label such as C1 counts that element's sites, in the structure's order.", "Our list of phases has no other structure of this formula, so none was compared.", "The gap in r²SCAN+rVV10 is typically 20 to 30% too narrow, by our tests."], "structure": {"cell": {"a": 6.718, "c": 36.778}, "sites": [["K", "6c", 0, 0, 0.1674], ["Fe", "6c", 0, 0, 0.4011], ["C", "18f", 0.0044, 0.2278, 0.5671], ["C", "18f", 0.0118, 0.2384, 0.3768], ["O", "18f", 0.0229, 0.3957, 0.3633], ["N", "18f", 0.0043, 0.3647, 0.5479]], "relaxed_in": "r²SCAN+rVV10", "before_relaxation": {"source": "a measured one from the Crystallography Open Database", "space_group": "R-3", "cell": {"a": 6.956, "c": 37.063}, "sites": [["K", "6c", 0, 0, 0.167], ["Fe", "6c", 0, 0, 0.4053], ["C", "18f", 0.0018, 0.2217, 0.5634], ["C", "18f", 0.004, 0.2277, 0.38], ["O", "18f", 0.0098, 0.3732, 0.3658], ["N", "18f", 0.0021, 0.3536, 0.5454]]}}, "values": {"formation_energy_eV_per_atom": -0.354, "energy_above_hull_meV_per_atom": 385, "cohesive_energy_eV_per_atom": 5.71, "band_gap_eV": 4.72, "gap_is_direct": true, "least_direct_gap_eV": 4.72, "density_g_per_cm3": 1.78, "volume_Å3_per_atom": 17.11, "magnetic_order": "none", "dimensions_of_bonding": 2, "is_polar": false, "nearest_neighbours_Å": {"C–O": 1.14, "C–N": 1.16, "Fe–C": 1.8, "K–N": 2.78}, "neighbours": {"K": "6 N at 2.78 Å [KN₆ octahedron, angles 83 to 101°]", "Fe": "6 C (3 at 1.80 and 3 at 1.91 Å) [FeC₆ octahedron, angles 87 to 98°]", "C1": "1 N at 1.16 Å and 1 Fe at 1.91 Å (N–C–Fe 179°)", "C2": "1 O at 1.14 Å and 1 Fe at 1.80 Å (O–C–Fe 176°)", "O": "1 C at 1.14 Å", "N": "1 C at 1.16 Å and 2 K at 2.78 Å"}, "shortest_distances_of_other_pairs_Å": {"K–K": 3.88}, "lowest_mixture_of_other_formulas": [{"formula": "C", "share_of_atoms": 0.393}, {"formula": "N2", "space_group": "P4_2/mnm", "share_of_atoms": 0.214, "formation_energy_eV_per_atom": -0.047, "structure_is_from": "the Materials Project"}, {"formula": "K2CO3", "space_group": "P2_1/c", "share_of_atoms": 0.214, "formation_energy_eV_per_atom": -1.955, "structure_is_from": "the Materials Project"}, {"formula": "Fe2O3", "space_group": "R-3c", "share_of_atoms": 0.179, "formation_energy_eV_per_atom": -1.735, "structure_is_from": "the Materials Project"}], "energy_above_that_mixture_meV_per_atom": 385}, "measured": ["Measured at an unlisted temperature: a = 6.956 Å and c = 37.063 Å (Jiang and Koch, Inorganic Chemistry, 2001; COD 4317469). The relaxed volume is 7.4% smaller. In the measured cell, the relaxed fractional coordinates put every atom within 0.17 Å of its measured place. One C atom's nearest N in the measured crystal lies at 1.13 Å, and in the relaxed one those two lie 1.16 Å apart. Either the calculation or the measurement may be at fault, since published coordinates are often much less sure than the cell.", "Measured: volume 18.49 Å³/atom (293 K, diffraction)."], "notes_on_the_results": {"notes": ["DFT reaches this structure both by itself and after a learned potential has taken the relaxation's first steps. No distortion of lower symmetry was looked for, except any that an order of spins or orbitals brings, so the crystal may be unstable against one.", "Its volume ends 7% smaller than in the measured structure from which it began. The calculation leaves out thermal and zero-point expansion.", "The strongest bonds, judged by their lengths, form layers, and the shortest contact between those is O–O at 3.12 Å.", "The formation energy is relative to bcc K, ferromagnetic bcc Fe, graphite, O₂ molecules and N₂ molecules.", "No moments survive from a start with parallel spins.", "The band gap is direct, at the zone-boundary point k = (0, 0.5, 1). Here k is in the reciprocal axes of the conventional cell."]}, "run_times": {"relaxation_and_ground_state": ["The learned potential PET-OMat, first guess at the structure, which DFT may not use (28 atoms): 9 s on 4 vCPUs (Intel Xeon).", "r²SCAN+rVV10 single point, 2 runs (28 atoms, 25 k-points, spin-polarised): 8 s each on 16 vCPUs.", "r²SCAN+rVV10 relaxation, 5 runs (28 atoms): from 6 s (16 k-points, 5 steps) to 13 s (98 k-points, 2 steps) on 16 vCPUs (AMD EPYC), summing to 44 s.", "r²SCAN+rVV10 single point with band energies, 2 runs (28 atoms, 25 k-points): 6 s (bands at 7 k-points) and 7 s (bands at 34 k-points) on 16 vCPUs (AMD EPYC).", "Together these used 20 vCPU-minutes."]}}